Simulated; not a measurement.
{"formula": "Li3Cu2HP4O14", "space_group": "P-1", "property": "magnetic ground state among collinear orders", "method": {"name": "r²SCAN+U (U = 3 eV on Cu)", "program": "dft", "known_error": "It can choose the wrong order, or give one to a crystal that really has none, and on three antiferromagnets of divalent Cu in our tests, r²SCAN with a U made the strongest coupling 1.3 to 1.9 times the measured one. Its competing phases and elements may have used any of our builds. Put on one zero, their energies agreed within 0.13 meV per atom in nine of ten, but about one magnetic run in fifty ended in another state."}, "notes": ["The moments are spins alone, and a site's is that within a sphere whose radius is about 0.4 of its atom's shortest bond.", "A label such as O1 counts that element's sites, in the structure's order.", "In our tests on ten oxides and oxychlorides of divalent Cu, the gap in r²SCAN with a U missed measured ones by 0.4 eV on average, and was from 1.0 too narrow to 0.4 too wide."], "caution": "Some of these results are doubtful; see the notes after them.", "values": {"magnetic_order": "antiferromagnetic", "kind_of_order_is_decided_in_this_method": true, "net_moment_μB_per_formula_unit": 0.0, "site_moments_μB": {"Cu": [0.74, -0.74], "O1": [0.04, -0.04], "O3": [0.04, -0.04], "O6": [0.05, -0.05], "O7": [0.04, -0.04]}, "list_of_orders": [{"order": "the ground state's order (spins opposed in all of the Cu–Cu pairs at 4.85 Å, none at 5.00 Å, all at 6.22 Å and all at 6.47 Å)", "energy_meV_per_magnetic_atom": -1.5}, {"order": "spins opposed in all of the Cu–Cu pairs at 4.85 Å, none at 5.00 Å, all at 6.22 Å and none at 6.47 Å", "energy_meV_per_magnetic_atom": -1.5}, {"order": "spins opposed in none of the Cu–Cu pairs at 4.85 Å, all at 5.00 Å, all at 6.22 Å and none at 6.47 Å", "energy_meV_per_magnetic_atom": -1.5}, {"order": "spins opposed in none of the Cu–Cu pairs at 4.85 Å, all at 5.00 Å, all at 6.22 Å and all at 6.47 Å", "energy_meV_per_magnetic_atom": -1.5}, {"order": "parallel spins", "energy_meV_per_magnetic_atom": 0}]}, "structure": {"cell": {"a": 4.847, "b": 4.996, "c": 13.002, "alpha": 83.34, "beta": 74.76, "gamma": 61.71}, "sites": [["Li", "1a", 0, 0, 0], ["Li", "2i", 0.3698, 0.718, 0.4285], ["Cu", "2i", 0.1753, 1.0501, 0.7531], ["H", "1d", 0.5, 0, 0], ["P", "2i", 0.1025, 0.3545, 0.352], ["P", "2i", 0.2745, 0.3608, 0.1283], ["O", "2i", 0.1115, 0.66, 0.3373], ["O", "2i", 0.0607, 0.2911, 0.2373], ["O", "2i", 0.1246, 0.7031, 0.1197], ["O", "2i", 0.1892, 0.635, 0.5689], ["O", "2i", 0.25, 0.2099, 0.0388], ["O", "2i", 0.3826, 0.7807, 0.8584], ["O", "2i", 0.4231, 0.087, 0.3651]], "relaxed_in": "r²SCAN+U (U = 3 eV on Cu)", "starting_structure": "a calculated one from the Open Quantum Materials Database"}, "ground_state": {"method": "r²SCAN+U", "program": "dft", "energy_above_hull_meV_per_atom": 31}, "notes_on_the_results": {"notes": ["By their coarse meshes of k-points, the list's energies can be several meV off.", "The crystal's relaxation moved far from the starting structure.", "Spins are opposed in all of the Cu–Cu pairs at 4.85 Å and in none at 5.00 Å. The spins form alternating (1 0 −1) layers, 3.7 Å apart.", "This is the lowest state found from 22 collinear starts. The list's distances and energies, per Cu, are from rougher runs with fewer k-points, on the structure relaxed from parallel spins. With the full k-points, and relaxed only where that promised a gain, this state lies 1.5 meV per Cu below parallel spins. Relaxing this order promised next to no gain, so its structure is the one to which the parallel start relaxed. The list leaves out further states, from −1.3 up.", "The electrons with a U may settle in several states, and this is the lowest that a search found in this cell."]}}